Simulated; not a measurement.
{"formula": "La2TaN3", "space_group": "C2/c", "property": "plasma frequency and Fermi velocity", "method": {"name": "r²SCAN", "program": "The DFT code and BoltzTraP2 26.3.1", "known_error": "In our tests on 28 metals, its plasma frequencies missed the measured ones by 13% in the median and were mostly too high, most of all in the magnets Fe and FeSn, at 1.7 and 2.6 times the measured."}, "notes": ["BoltzTraP2 interpolated the bands from 438 irreducible k-points. The sums over the Fermi surface are at 300 K, without spin–orbit coupling. The plasma frequency is Drude's, unscreened. All electrons are taken to have one mean free path λ, which isn't calculated. Correlations that make electrons heavier are left out."], "values": {"plasma_frequency_eV": 1.75, "rms_fermi_velocity_1e5_m_per_s": 3.6, "resistivity_times_mean_free_path_1e-16_ohm_m2": 60.1, "lowest_plasma_frequency_eV": 1.08, "highest_plasma_frequency_eV": 2.22, "resistivity_times_mean_free_path_along_best_axis_1e-16_ohm_m2": 39.3, "resistivity_times_mean_free_path_along_worst_axis_1e-16_ohm_m2": 155}, "structure": {"cell": {"a": 5.611, "b": 11.306, "c": 12.598, "beta": 94.22}, "sites": [["La", "8f", 0.2161, 0.1986, 0.3588], ["La", "8f", 0.2291, 0.1135, 0.923], ["Ta", "8f", 0.205, 0.4969, 0.828], ["N", "4e", 0, 0.0041, 0.25], ["N", "4e", 0, 0.3621, 0.25], ["N", "8f", 0.2029, 0.3317, 0.8836], ["N", "8f", 0.2354, 0.0983, 0.5447]], "relaxed_in": "r²SCAN", "starting_structure": "a calculated one from the Alexandria database"}, "ground_state": {"method": "r²SCAN", "program": "dft", "energy_above_hull_meV_per_atom": 9, "magnetic_order": "none"}, "notes_on_the_results": {"notes": ["The plasma frequency is 2.22 eV along b, 1.76 at 3° from a and 1.08 at 3° from the normal to the ab plane, with a root mean square of 1.75. On their own k-mesh, these sums have 0.15 states per eV and atom at the Fermi level.", "The resistivity times λ is 39.3 × 10⁻¹⁶ Ω m² along b, 55.4 along a and 155 normal to the ab plane, with a harmonic mean of 60.1."]}, "run_times": {"this_property": ["r²SCAN single point with band energies, 5 runs (24 atoms, 147 k-points): from 33 s (bands at 64 k-points) to 73 s (bands at 438 k-points) on 16 vCPUs (AMD EPYC), summing to 4.5 min.", "BoltzTraP2, band interpolation and Boltzmann transport, 3 runs (24 atoms, 7 bands): from 7 s (64 irreducible k-points) to 7 s (438 irreducible k-points) on 4 vCPUs (AMD EPYC), summing to 21 s.", "Together these used 73 vCPU-minutes."]}}